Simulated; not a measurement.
{"series": "Capture at the (+1/0) level of Nb on a group-IV site, in several hosts", "what_changes": "the host", "about": "These values are gathered from the members' own records, and the series may have further members that aren't given here. A pair of members is compared in the methods that have both. The methods disagree on it if two put it in opposite orders, each by more than any stated margin, and it's otherwise too close to tell if one is within that margin. Signs are counted likewise. A percentage is null where the mean size is within the margin. Agreement between methods doesn't show that they're right.", "quantities": [{"quantity": "the level above the valence band, in eV", "methods_and_checks": ["DFT, in supercells of 120 to 224 sites, with the screened hybrid HSE06, r²SCAN with 1/ε∞ of exact exchange (DD-r²SCAN), the middle-range hybrid HISS and plain r²SCAN. Each has its own band edges and its own curves, along the line between the two charges' minima. A small v is a vacancy. HSE06's levels passed their lab check, missing 55 measured ones, mostly in Si, Ge and GaN, by 0.13 eV on average (10% of the gap), while HISS's and r²SCAN's failed it. HSE06's differences within a host missed by 0.14 eV, nearly their own mean size, its only three in oxides were about 0.4 eV too shallow, and no gate oxide or silicon nitride was checked."], "members": [{"member": "Nb_Si in SiGe, ordered as zinc blende (the real alloy is random)", "note": "Its own record has further notes. It's outside the gap in DD-r²SCAN, HISS and r²SCAN.", "HSE06": 0.12, "DD-r²SCAN": 0.0, "HISS": -0.05, "r²SCAN": -0.06}, {"member": "Nb_Si in silicon", "note": "Its own record has further notes.", "HSE06": 0.39, "DD-r²SCAN": 0.32, "HISS": 0.31, "r²SCAN": 0.21}, {"member": "Nb_Si in 4H-SiC", "note": "It lies on the quasi-cubic site of Si.", "HSE06": 2.1, "DD-r²SCAN": 2.22, "HISS": 2.28, "r²SCAN": 1.78}, {"member": "Nb_C in diamond", "note": "Its own record has further notes.", "HSE06": 2.49, "DD-r²SCAN": 2.54, "HISS": 2.77, "r²SCAN": 1.96}], "agreement": {"margin": 0.03, "all methods": {"on_each_member's_sign": {"agree": 3, "disagree": 1}, "on_each_pair's_order": {"agree": 6, "disagree": 0}}, "DD-r²SCAN against HSE06": {"on_each_member's_sign": {"agree": 3, "disagree": 0, "too_close_to_tell": 1}, "on_each_pair's_order": {"agree": 6, "disagree": 0}, "mean_difference": -0.005, "mean_absolute_difference_as_percent_of_the_mean_size": 7.1, "mean_absolute_difference_in_changes_between_members_as_percent_of_their_mean_size": 9.5}, "HISS against HSE06": {"on_each_member's_sign": {"agree": 3, "disagree": 1}, "on_each_pair's_order": {"agree": 6, "disagree": 0}, "mean_difference": 0.0525, "mean_absolute_difference_as_percent_of_the_mean_size": 13.9, "mean_absolute_difference_in_changes_between_members_as_percent_of_their_mean_size": 18.3}, "r²SCAN against HSE06": {"on_each_member's_sign": {"agree": 3, "disagree": 1}, "on_each_pair's_order": {"agree": 6, "disagree": 0}, "mean_difference": -0.303, "mean_absolute_difference_as_percent_of_the_mean_size": 23.7, "mean_absolute_difference_in_changes_between_members_as_percent_of_their_mean_size": 13.5}}}, {"quantity": "the mean of the two charges' relaxation energies, in eV", "methods_and_checks": ["DFT, in supercells of 120 to 224 sites, with the screened hybrid HSE06, r²SCAN with 1/ε∞ of exact exchange (DD-r²SCAN), the middle-range hybrid HISS and plain r²SCAN. Each has its own band edges and its own curves, along the line between the two charges' minima. A small v is a vacancy. These missed their lab check: 20 in HSE06, mostly in GaN, were too large by 0.17 eV on average (53% of their mean), as an offset and not a factor, though changes within a host were good to 28%."], "members": [{"member": "Nb_Si in SiGe, ordered as zinc blende (the real alloy is random)", "note": "Its own record has further notes.", "HSE06": 0.32, "DD-r²SCAN": 0.3, "HISS": 0.32, "r²SCAN": 0.28}, {"member": "Nb_Si in silicon", "note": "Its own record has further notes.", "HSE06": 0.33, "DD-r²SCAN": 0.32, "HISS": 0.34, "r²SCAN": 0.3}, {"member": "Nb_Si in 4H-SiC", "note": "It lies on the quasi-cubic site of Si.", "HSE06": 0.36, "DD-r²SCAN": 0.36, "HISS": 0.39, "r²SCAN": 0.33}, {"member": "Nb_C in diamond", "note": "Its own record has further notes.", "HSE06": 0.68, "DD-r²SCAN": 0.67, "HISS": 0.7, "r²SCAN": 0.64}], "agreement": {"margin": 0.03, "all methods": {"on_each_member's_sign": {"agree": 4, "disagree": 0}, "on_each_pair's_order": {"agree": 4, "disagree": 0, "too_close_to_tell": 2}}, "DD-r²SCAN against HSE06": {"on_each_member's_sign": {"agree": 4, "disagree": 0}, "on_each_pair's_order": {"agree": 4, "disagree": 0, "too_close_to_tell": 2}, "mean_difference": -0.01, "mean_absolute_difference_as_percent_of_the_mean_size": 2.4, "mean_absolute_difference_in_changes_between_members_as_percent_of_their_mean_size": 5.4}, "HISS against HSE06": {"on_each_member's_sign": {"agree": 4, "disagree": 0}, "on_each_pair's_order": {"agree": 4, "disagree": 0, "too_close_to_tell": 2}, "mean_difference": 0.015, "mean_absolute_difference_as_percent_of_the_mean_size": 3.6, "mean_absolute_difference_in_changes_between_members_as_percent_of_their_mean_size": 9.0}, "r²SCAN against HSE06": {"on_each_member's_sign": {"agree": 4, "disagree": 0}, "on_each_pair's_order": {"agree": 4, "disagree": 0, "too_close_to_tell": 2}, "mean_difference": -0.035, "mean_absolute_difference_as_percent_of_the_mean_size": 8.3, "mean_absolute_difference_in_changes_between_members_as_percent_of_their_mean_size": 3.6}}}, {"quantity": "the classical barrier to capturing a hole, in eV, where the level is in the gap and the curves give one under 2.5", "methods_and_checks": ["DFT, in supercells of 120 to 224 sites, with the screened hybrid HSE06, r²SCAN with 1/ε∞ of exact exchange (DD-r²SCAN), the middle-range hybrid HISS and plain r²SCAN. Each has its own band edges and its own curves, along the line between the two charges' minima. A small v is a vacancy. These missed their lab check: half of 16 in HSE06 were 0.12 to 2.3 eV where the measured activation energy is under 0.09, so a high one doesn't show that the real capture is slow."], "members": [{"member": "Nb_Si in SiGe, ordered as zinc blende (the real alloy is random)", "note": "Its own record has further notes."}, {"member": "Nb_Si in silicon", "note": "Its own record has further notes."}, {"member": "Nb_Si in 4H-SiC", "note": "It lies on the quasi-cubic site of Si."}, {"member": "Nb_C in diamond", "note": "Its own record has further notes. HSE06's is not found, as the level stops moving."}]}]}